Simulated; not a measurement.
{"material": "amorphous Si₈₂Zr₁₈ oxide", "family": "silicate glasses and oxynitrides", "design": {"base": "Si", "second": "Zr", "second_percent": 18, "third": null, "third_percent": 0, "fourth": null, "fourth_percent": 0, "nitrogen": 0}, "nominal_atomic_percent": {"O": 66.67, "Si": 27.33, "Zr": 6.0}, "method": "One cell of this glass, which learned potentials quenched from the melt and DFT then relaxed. One cell's values scatter about the glass's. Springs kept the hot anions from pairing. So fast a quench leaves more disorder than a real glass has, and the composition may really crystallise or unmix. VASP then calculated the cells in r²SCAN+rVV10 at one k-point, without spin. A cell counts as relaxed if no force is over 0.15 eV/Å. A learned potential proposes how the ions follow a strain or a field, and directions in which it slides are pinned. That can leave one cell's modulus a fifth too high. The moduli are Voigt's averages, an upper bound. Neighbours are counted within 1.32 times the cation's usual distance to its three nearest anions, and their means are over the cations. The mean bond length averages each kind of bond's median. The formation energy is from the elements' crystals and molecules, whose runs had their own cutoff and k-meshes, with no correction. The electrons' responses are plain r²SCAN's. The spectrum is of independent electrons on a finer mesh, with the empty bands raised by HSE06's shift. Tauc's line is fitted where α is 30,000 to 200,000 per cm, and no gap is given where it ends well below the cells' lowest transitions. The index is at 633 nm, from ε∞ in a finite field, with that spectrum's dispersion.", "check_against_measurements": {"summary": "Against measurements on dense films and bulk glasses of oxides and oxynitrides, this method's mean error, and its root-mean-square error in a change, were: density 1% low and 5% (45 cases); Young's modulus 18% low and 21% (29 cases); index 1% high and 3% (34 cases); dielectric constant κ 3% low and 37% (76 cases); Tauc gap 13% low and 23% (31 cases, and 1 with no value). Over amorphous materials of all sorts, they were 1% high and 2% for 50 bond lengths, and 1% high and 13% for 53 coordination numbers. No formation energy or thermal conductivity was compared.", "properties": {"density": {"bar": "met", "least_change_taken_as_resolved": "12%"}, "Young's modulus": {"bar": "missed, with an error in a change of 21% (23% among films), against a bar of 11% and 64% for predicting no change", "least_change_taken_as_resolved": "26%"}, "refractive index": {"bar": "missed, with an error in a change of 4.1% among films, against a bar of 3.5% and 19% for predicting no change", "least_change_taken_as_resolved": "7%"}, "dielectric constant κ": {"bar": "missed, with an error in a change of 37% (45% among films), against a bar of 15% and 90% for predicting no change", "least_change_taken_as_resolved": "45%"}, "Tauc gap": {"bar": "missed, with an error in a change of 23%, against a bar of 9% and 39% for predicting no change", "least_change_taken_as_resolved": "26%"}, "mean bond length": {"bar": "missed, with an error in a change of 2.7% among films, against a bar of 2% and 22% for predicting no change", "least_change_taken_as_resolved": "4%"}, "mean coordination number": {"bar": "missed, with an error in a change of 13% (15% among films), against a bar of 10% and 69% for predicting no change", "least_change_taken_as_resolved": "17%"}}}, "atoms_in_the_cell": {"O": 66, "Si": 27, "Zr": 6}, "density_g_per_cm3": 2.708, "youngs_modulus_gpa": 53.907, "mean_coordination": 4.091, "mean_bond_length_angstrom": 1.693, "formation_energy_ev_per_atom": -3.076, "static_dielectric_constant": 5.402, "refractive_index": 1.573, "tauc_gap_ev": 6.046, "bulk_modulus_gpa": 37.457, "shear_modulus_gpa": 21.389, "electronic_dielectric_constant": 2.436, "hse06_gap_between_levels_at_gamma_ev": 5.814, "failures": [], "structure_from_the_learned_potential": {"cubic_cell_side_angstrom": 11.36, "positions_angstrom": {"O": [[2.746, 8.356, 6.43], [5.156, 2.608, 9.475], [9.711, 3.22, 7.816], [0.808, 11.082, 9.401], [0.125, 5.123, 3.507], [4.054, 6.134, 6.364], [5.946, 1.946, 7.179], [6.661, 6.681, 7.156], [10.707, 4.786, 5.949], [8.805, 9.737, 2.893], [4.375, 10.508, 6.581], [5.521, 4.54, 7.79], [8.533, 8.493, 0.123], [8.001, 0.906, 2.548], [1.352, 7.265, 10.502], [1.55, 6.163, 5.503], [1.863, 10.525, 2.8], [10.375, 9.326, 9.895], [9.674, 6.265, 11.165], [6.06, 8.747, 2.31], [6.357, 11.238, 4.395], [2.406, 8.89, 0.847], [0.968, 3.21, 7.396], [8.236, 1.724, 9.445], [11.351, 4.551, 0.9], [8.689, 0.904, 5.027], [5.632, 8.18, 4.805], [2.118, 2.008, 9.439], [3.763, 2.692, 1.141], [7.194, 10.758, 7.44], [11.15, 8.741, 0.889], [10.817, 10.726, 4.987], [3.475, 2.955, 7.396], [6.708, 4.416, 2.661], [7.362, 6.393, 1.099], [2.045, 0.679, 7.136], [3.394, 9.566, 9.216], [2.239, 2.133, 3.199], [10.595, 7.282, 4.741], [6.936, 10.671, 0.933], [0.625, 9.265, 7.66], [5.719, 8.514, 8.642], [7.357, 6.696, 9.833], [5.238, 8.899, 11.167], [5.548, 10.984, 9.722], [6.081, 4.884, 5.23], [10.729, 1.213, 3.226], [4.281, 10.524, 1.622], [10.849, 1.833, 9.745], [9.803, 10.681, 7.844], [5.307, 4.95, 0.442], [9.435, 3.833, 10.44], [5.153, 6.42, 2.701], [2.345, 4.551, 2.193], [2.022, 6.357, 8.084], [1.086, 1.084, 0.351], [6.707, 2.481, 4.317], [2.781, 4.988, 10.207], [0.212, 5.126, 9.667], [4.396, 3.586, 3.625], [9.521, 10.817, 0.679], [10.856, 2.086, 5.686], [3.581, 8.512, 3.19], [1.141, 6.779, 1.755], [8.412, 9.309, 5.832], [8.306, 8.474, 8.244]], "Si": [[10.53, 4.928, 10.896], [11.1, 10.079, 8.678], [2.576, 6.786, 6.603], [9.907, 9.351, 0.056], [7.399, 1.065, 4.059], [2.126, 2.139, 7.76], [5.639, 9.753, 1.131], [6.118, 5.571, 1.695], [0.884, 5.231, 2.094], [3.019, 9.622, 2.152], [7.001, 7.532, 8.495], [1.626, 5.945, 9.579], [8.306, 10.863, 1.793], [0.888, 1.17, 10.13], [4.918, 9.493, 9.686], [10.289, 0.911, 4.758], [8.527, 9.821, 7.383], [3.222, 3.24, 2.58], [8.203, 6.932, 11.209], [4.993, 3.036, 7.872], [5.556, 5.621, 6.575], [9.542, 2.655, 9.33], [10.883, 3.352, 6.692], [1.165, 7.904, 0.609], [0.057, 5.878, 4.953], [5.956, 3.855, 3.982], [5.095, 7.919, 3.316]], "Zr": [[5.952, 9.918, 5.777], [2.551, 10.048, 7.476], [4.111, 3.73, 10.886], [6.606, 0.926, 8.74], [1.058, 0.88, 2.306], [9.835, 9.112, 4.458]]}}, "structure_relaxed_by_dft": {"cubic_cell_side_angstrom": 11.314, "positions_angstrom": {"O": [[2.725, 8.324, 6.325], [5.146, 2.615, 9.438], [9.656, 3.179, 7.802], [0.817, 11.064, 9.366], [0.121, 5.065, 3.474], [4.058, 6.112, 6.347], [5.953, 1.935, 7.149], [6.671, 6.69, 7.097], [10.659, 4.749, 5.932], [8.769, 9.729, 2.874], [4.397, 10.465, 6.593], [5.562, 4.536, 7.737], [8.468, 8.488, 0.106], [7.954, 0.941, 2.544], [1.32, 7.257, 10.438], [1.568, 6.092, 5.447], [1.839, 10.467, 2.849], [10.336, 9.306, 9.851], [9.646, 6.269, 11.149], [6.036, 8.709, 2.312], [6.316, 11.166, 4.355], [2.375, 8.879, 0.842], [0.968, 3.204, 7.395], [8.225, 1.655, 9.457], [11.314, 4.504, 0.864], [8.635, 0.871, 5.04], [5.608, 8.108, 4.8], [2.163, 2.016, 9.42], [3.754, 2.628, 1.159], [7.167, 10.716, 7.422], [11.082, 8.722, 0.899], [10.778, 10.661, 4.998], [3.488, 2.972, 7.357], [6.672, 4.36, 2.61], [7.316, 6.369, 1.089], [2.057, 0.69, 7.102], [3.351, 9.468, 9.154], [2.19, 2.139, 3.229], [10.562, 7.226, 4.729], [6.893, 10.651, 0.927], [0.626, 9.22, 7.624], [5.716, 8.489, 8.606], [7.345, 6.66, 9.779], [5.204, 8.851, 11.13], [5.462, 10.949, 9.684], [6.086, 4.903, 5.173], [10.638, 1.185, 3.22], [4.253, 10.495, 1.636], [10.846, 1.887, 9.762], [9.786, 10.68, 7.8], [5.246, 4.916, 0.408], [9.345, 3.84, 10.399], [5.114, 6.369, 2.676], [2.349, 4.523, 2.147], [2.007, 6.354, 8.026], [1.141, 1.069, 0.377], [6.676, 2.473, 4.342], [2.732, 4.967, 10.157], [0.171, 5.125, 9.591], [4.37, 3.573, 3.632], [9.476, 10.816, 0.662], [10.82, 2.054, 5.687], [3.557, 8.456, 3.177], [1.126, 6.744, 1.728], [8.385, 9.28, 5.797], [8.309, 8.46, 8.216]], "Si": [[10.467, 4.916, 10.839], [11.071, 10.056, 8.641], [2.573, 6.752, 6.544], [9.849, 9.339, 0.052], [7.353, 1.056, 4.058], [2.146, 2.15, 7.735], [5.606, 9.717, 1.135], [6.072, 5.526, 1.658], [0.882, 5.192, 2.061], [2.994, 9.583, 2.158], [7.004, 7.516, 8.451], [1.592, 5.935, 9.515], [8.265, 10.859, 1.781], [0.921, 1.185, 10.113], [4.873, 9.438, 9.646], [10.234, 0.887, 4.764], [8.515, 9.805, 7.347], [3.204, 3.21, 2.584], [8.166, 6.918, 11.165], [5.01, 3.043, 7.83], [5.572, 5.624, 6.526], [9.498, 2.633, 9.325], [10.836, 3.325, 6.689], [1.142, 7.885, 0.595], [0.063, 5.816, 4.921], [5.939, 3.84, 3.958], [5.069, 7.863, 3.304]], "Zr": [[5.957, 9.85, 5.755], [2.55, 9.996, 7.407], [4.037, 3.672, 10.841], [6.572, 0.915, 8.729], [1.035, 0.864, 2.33], [9.81, 9.054, 4.418]]}}, "run_times": ["melt and quench on the learned potential PET-MAD-S 1.6, 4 runs (99 atoms): 9,309 to 10,165 s each on 4 vCPUs (AMD EPYC).", "r²SCAN+rVV10 relaxation in VASP, 6 runs (99 to 102 atoms): 240 to 443 s each on 16 vCPUs (AMD EPYC, Intel Xeon).", "r²SCAN response to a field in VASP, 4 runs (99 atoms): 1,255 to 1,680 s each on 16 vCPUs (AMD EPYC, Intel Xeon).", "r²SCAN response to a field in VASP (again, by damped steps, as the Born charges had missed their sum rule), 3 runs (99 atoms): 1,041 to 1,301 s each on 16 vCPUs (Intel Xeon).", "r²SCAN+rVV10 force constants in VASP, 4 runs (99 atoms): 259 to 692 s each on 16 vCPUs (AMD EPYC, Intel Xeon).", "r²SCAN+rVV10 elastic constants in VASP, 6 runs (99 to 102 atoms): 603 to 1,055 s each on 16 vCPUs (AMD EPYC, Intel Xeon).", "HSE06 levels in VASP, 4 runs (99 atoms): 132 to 212 s each on 16 vCPUs (AMD EPYC, Intel Xeon).", "r²SCAN optical spectrum in VASP, 4 runs (99 atoms): 430 to 635 s each on 16 vCPUs (Intel Xeon).", "melt and quench on the learned potential PET-MAD-S 1.6 (with VASP's single points, to correct its pressure), 2 runs (99 to 102 atoms): 5,628 to 7,734 s each on 4 vCPUs (AMD EPYC)."]}